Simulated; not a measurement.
{"film": "amorphous GeSe", "gas": "H₂O", "method": "Plane-wave PAW DFT in VASP 6.6.1, at Γ, in fixed periodic cells with one neutral molecule or atom of the gas. The learned potential PET-MAD-S 1.6, with D3, proposed the sites and paths, and chose the optimiser's steps. Any structure here was then relaxed on r²SCAN+rVV10's own forces, with a cutoff of 400 eV and VASP's standard PAW datasets for most non-metals. Those settings also gave the vibrations, and leave multiple bonds such as N₂'s about 1% too long. Energies are single points at those structures, with more accurate datasets and a cutoff of 600 eV, in r²SCAN+rVV10, rev-vdW-DF2, PBE0-D3(BJ) and r²SCAN. The last lacks long-range dispersion, and any of them may prefer another site or path than the first's. Spin is assumed to be absent. Energies have no zero-point or thermal term, unless they say so.", "cells": "The film is modelled by 6 periodic cells, with no surface, which were chosen from 10 for a low energy and a wide gap. First a learned NEP potential quenched them from the melt at a median of about 0.5 K/ps under 0.3 GPa, and the learned PET-MAD-S 1.6 annealed those. r²SCAN, in an earlier build of our DFT code, then aged each by keeping whichever of over 100 local disturbances lowered it, and r²SCAN+rVV10 relaxed it to zero stress. This case tried 5 of them, with their atoms relaxed again in VASP.", "check_against_measurements": "This case has no verdict of its own. r²SCAN+rVV10's medians, with zero-point energy, were compared with measurements by marks that were set beforehand. Plain, melt-quenched amorphous SiO₂ passes, against silica glass. For He, Ne, H₂, O₂, Ar and N₂ the barriers to diffusion are off by 0.11 eV (14%) on average, and the permeabilities, at 200 to 1,000 °C, by a factor of 5. With Kr too, the permeabilities' activation energies are off by 0.16 eV (19%). Ar's barriers are too high, and O₂'s and N₂'s too low. SiO₂ of ordinary density that was built by bond switching is too open: its permeabilities are about 30 times too high, and their activation energies just miss their mark of 25%. A looser set of four barriers to diffusion, whose real films may differ from these cells, is off by 44%, and misses its mark of 35%. He's in amorphous ZrSiO₄ is within 1%, and water's is too low by under 10% in SiO₂ and by about a quarter in porous SiCOH, but H₂'s in hydrogenated carbon is six times too high. Against membranes that probably have pores or defects, with no mark, the activation energies of He and H₂ in SiC:H are six to eight times too high, and in the most methylated SiCOH, He's is about 20% too high and CO₂'s a third of the measured one. So a deposited film may pass a gas far more easily than these cells do.", "known_errors": "These are of the barrier to permeation in r²SCAN+rVV10, with percentages of the values' mean size. A case's cells scatter by 0.42 eV (37%) on average, as a standard deviation, so a median of five is itself rough. In cells of 22 films, nearly all of light elements, eight k-points or single points in a second code (our DFT code) each moved it by under 0.01 eV (under 1%) on average. Relaxing at the final settings moved it by 0.02 eV (1%), mostly through one cell that fell by a fifth. In the learned potential, eight copies of the cell with one molecule lowered it by 0.04 eV (3%) on average, and by up to 0.12 eV, in the 20 that converged. A harder search from another seed gave the same value, to 0.03 eV, in 24 of 28 cells, a lower one in two, a higher one in one, and no path in one. ", "film_alone": {"atoms_in_a_cell": {"Ge": 52, "Se": 52}, "density_g_per_cm3": 4.74, "median_gap_at_Γ_eV": {"r²SCAN+rVV10": 0.9, "rev-vdW-DF2": 0.73, "PBE0-D3(BJ)": 1.92, "r²SCAN": 0.91}}, "definitions": "A cell's path is the lowest that was found on which the gas can go on without end, in any one direction, through the periodic film. A window is a narrow place between two voids, and a top is a maximum of the energy along a path. The barrier to permeation is the highest top's energy minus the free gas's, and is negative where the whole path lies below that. The barrier to diffusion is that top's energy minus the cell's lowest site's, for a gas that has come to equilibrium among the sites. The gas has to stay whole, with no new covalent bond, though it may bind to a metal's ion, and H₂O, NH₃, HF and H₂ to any cation. Nothing here includes pinholes, cracks, grain boundaries, pores wider than a cell or transport after a reaction, any of which can carry far more in a real film. The potential searched the windows, dropping any hop in which the gas reacts, and it alone shows that a path joins up. DFT converged those of its tops that could be the highest, and their rivals, and then relaxed to both sides of the highest. A ring is a loop of the film's bonds at that top. The gas is followed in straight lines from the top to the minima on both sides, and may cross the smallest ring well before or after the top, which counts only if that ring is still whole. A larger ring is also named if one was found around the gas at the top. A top's lowest vibration is taken for the one along the path, and is left out. The gas's vibrations are harmonic, with the film held. One whose force constant is negative or under 0.05 eV/Å² is listed as soft, and is raised to that wherever it's used. The film's strain energy is that of its atoms as they stand, with the gas taken away, minus the relaxed film's. Two of the film's atoms count as bonded up to 0.33 Å beyond their covalent radii's sum, but not a metal to a metal, Si or Ge, nor two cations that only share an edge. A bond is listed as broken or made only if their distance also changes by more than 0.5 Å.", "cells_with_a_value": 5, "doubts": ["Some of these results are doubtful; see the notes after them."], "median_barrier_to_permeation_eV": {"r²SCAN+rVV10": 0.61, "rev-vdW-DF2": 0.78, "PBE0-D3(BJ)": 0.71, "r²SCAN": 0.81}, "methods_with_dispersion_agree_on_that": {"on_the_sign": true, "spread_eV": 0.17, "as_a_percent_of_r²SCAN+rVV10's": 28}, "median_barrier_to_diffusion_eV": {"r²SCAN+rVV10": 1.1, "rev-vdW-DF2": 1.13, "PBE0-D3(BJ)": 1.2, "r²SCAN": 1.09}, "r²SCAN+rVV10's_medians_with_the_gas's_zero-point_energy_eV": {"permeation": 0.67, "diffusion": 1.08}, "rough_permeability": {"about": "By transition-state theory at each cell's highest top alone: (kT/h) × (q_top/q_gas) × exp(−E/kT) × L²/(3V) ÷ RT. E is the barrier to permeation with no zero-point energy, L the path's repeat and V the cell's volume. q_top is the partition function of the gas's vibrations there, less the lowest, and q_gas the free ideal gas's in a unit volume, both from the bottoms of their wells. Every method takes r²SCAN+rVV10's vibrations. For a dilute gas, the flux through a film is this times the difference in pressure, divided by the thickness. It leaves out other paths and tops, tunnelling, the film's own motion and any change in the film on heating. It's therefore uncertain by a power of ten at best, and by many where the barrier is high, the film is cold or the cells differ. At 25 °C the median cell's lowest site would be half full at about 1e4 Pa, above which the gas isn't dilute and this may not hold.", "median_log10_of_mol_per_m_s_Pa": {"25 °C": {"r²SCAN+rVV10": -26.6, "rev-vdW-DF2": -29.4, "PBE0-D3(BJ)": -28.4, "r²SCAN": -30.0}, "200 °C": {"r²SCAN+rVV10": -22.5, "rev-vdW-DF2": -24.2, "PBE0-D3(BJ)": -23.8, "r²SCAN": -24.7}, "400 °C": {"r²SCAN+rVV10": -20.4, "rev-vdW-DF2": -21.5, "PBE0-D3(BJ)": -21.5, "r²SCAN": -21.9}}, "r²SCAN+rVV10's_in_each_cell": {"25 °C": [-16.6, -26.6, -25.6, -31.8, -29.6], "200 °C": [-16.1, -22.5, -22.1, -25.9, -24.4], "400 °C": [-15.7, -20.4, -20.2, -22.9, -21.6]}}, "by_cell": {"cell 1": {"search": "The potential tried 71 windows and relaxed 31 hops among 81 sites, in 28,294 force calls. The path repeats after 14.2 Å. DFT was run at 1 of its 9 tops, and at 0 of rival paths.", "highest_top": {"energy_above_the_free_gas_eV": {"r²SCAN+rVV10": 0.03, "rev-vdW-DF2": 0.09, "PBE0-D3(BJ)": 0.06, "r²SCAN": 0.24}, "r²SCAN+rVV10": {"it_is": "a converged saddle", "zero-point_energy_above_the_free_gas's_eV": 0.06, "gas's_wavenumbers_per_cm": [180, 230, 280, 360, 410, 1590, 3550, 3710], "gas's_bonds_Å": [0.972, 0.977], "nearest_contacts_Å": "H···Se 2.33, H···Se 2.58, H···Se 2.76, O···Se 2.84, H···Se 3.01, O···Ge 3.25", "gas's_Bader_charge": -0.08, "from_its_centre_to_the_untouched_film's_nearest_atom_Å": 2.62, "film's_largest_move_Å": "Se 0.46", "film's_strain_energy_eV": 0.27, "film's_bonds_changed": "none", "gas's_atoms_from_its_centre_Å": "O 0.05 -0.04 0.01; H 0.03 0.88 -0.33; H -0.87 -0.24 0.25", "film's_atoms_within_4_Å_of_that_centre": "Se 0.49 -2.73 -0.78; Se 2.90 0.33 -1.03; Se -1.54 1.55 2.23; Se -0.31 3.06 -1.09; Ge 2.87 0.84 1.37; Ge 2.73 -1.98 -0.63; Se -2.95 -1.76 0.21; Ge 1.58 0.09 3.37; Ge 0.18 -1.95 -3.20; Ge -1.34 3.59 1.02"}}, "barrier_to_diffusion_eV": {"r²SCAN+rVV10": 0.7, "rev-vdW-DF2": 0.69, "PBE0-D3(BJ)": 0.68, "r²SCAN": 0.71}, "the_step_across_that_top_in_r²SCAN+rVV10": {"gas's_move_Å": 3.7, "film's_largest_move_Å": 0.5, "smallest_ring_found_that_the_gas_passes_through": "Ge₁₂Se₇", "top_above_the_minima_on_its_two_sides,_at_the_relaxations'_settings_eV": [0.43, 0.3]}}, "cell 2": {"search": "The potential tried 75 windows and relaxed 134 hops among 118 sites, in 82,565 force calls. The path repeats after 13.9 Å. DFT was run at 3 of its 7 tops, and at 0 of rival paths.", "highest_top": {"energy_above_the_free_gas_eV": {"r²SCAN+rVV10": 0.61, "rev-vdW-DF2": 0.66, "PBE0-D3(BJ)": 0.69, "r²SCAN": 0.81}, "r²SCAN+rVV10": {"it_is": "a converged saddle", "zero-point_energy_above_the_free_gas's_eV": 0.06, "gas's_wavenumbers_per_cm": [190, 310, 360, 440, 550, 1560, 3260, 3630], "gas's_bonds_Å": [0.976, 0.99], "nearest_contacts_Å": "H···Se 2.06, O···Ge 2.63, H···Ge 2.66, O···Ge 2.71, O···Ge 2.87, H···Se 2.96", "gas's_Bader_charge": -0.07, "from_its_centre_to_the_untouched_film's_nearest_atom_Å": 1.98, "film's_largest_move_Å": "Se 1.06", "film's_strain_energy_eV": 0.74, "film's_bonds_changed": "none", "gas's_atoms_from_its_centre_Å": "O 0.01 0.05 0.04; H 0.07 -0.92 0.21; H -0.20 0.10 -0.91", "film's_atoms_within_4_Å_of_that_centre": "Ge 0.94 2.51 0.08; Ge -1.49 2.15 0.91; Ge -2.83 -0.01 0.48; Se 0.15 -2.94 -0.18; Se 2.62 1.00 -1.01; Ge 1.14 -0.09 -3.20; Ge -0.97 1.50 3.34; Ge -3.44 0.80 -1.82"}}, "barrier_to_diffusion_eV": {"r²SCAN+rVV10": 1.1, "rev-vdW-DF2": 1.03, "PBE0-D3(BJ)": 1.15, "r²SCAN": 1.09}, "the_step_across_that_top_in_r²SCAN+rVV10": {"gas's_move_Å": 3.5, "film's_largest_move_Å": 0.7, "top_above_the_minima_on_its_two_sides,_at_the_relaxations'_settings_eV": [1.0, 0.26]}}, "cell 3": {"search": "The potential tried 74 windows and relaxed 110 hops among 106 sites, in 77,787 force calls. The path repeats after 14.3 Å. DFT was run at 10 of its 27 tops, and at 6 of rival paths.", "highest_top": {"energy_above_the_free_gas_eV": {"r²SCAN+rVV10": 0.54, "rev-vdW-DF2": 0.81, "PBE0-D3(BJ)": 0.71, "r²SCAN": 0.72}, "r²SCAN+rVV10": {"it_is": "a converged saddle", "zero-point_energy_above_the_free_gas's_eV": 0.06, "gas's_wavenumbers_per_cm": [260, 330, 450, 680, 790, 1520, 2950, 3320], "gas's_bonds_Å": [0.988, 1.006], "nearest_contacts_Å": "O···Ge 2.09, H···Se 2.15, H···Ge 2.28, O···Ge 2.89, H···Ge 3.03, H···Se 3.03", "gas's_Bader_charge": -0.07, "from_its_centre_to_the_untouched_film's_nearest_atom_Å": 2.29, "film's_largest_move_Å": "Se 1.54", "film's_strain_energy_eV": 1.33, "film's_bonds_changed": "none", "gas's_atoms_from_its_centre_Å": "O 0.05 0.04 0.01; H -0.77 0.33 -0.49; H -0.09 -0.91 0.26", "film's_atoms_within_4_Å_of_that_centre": "Ge 0.70 1.25 1.59; Ge 1.86 1.27 -1.88; Se -1.63 1.27 2.26; Ge -0.51 -3.01 -0.54; Se -2.47 1.17 -1.50; Se 0.90 3.00 -0.26; Se 2.66 -0.70 1.58; Se 1.76 -2.45 -1.66; Ge -3.40 1.30 0.66; Ge 3.67 0.80 -0.13"}}, "barrier_to_diffusion_eV": {"r²SCAN+rVV10": 1.08, "rev-vdW-DF2": 1.34, "PBE0-D3(BJ)": 1.2, "r²SCAN": 1.06}, "the_step_across_that_top_in_r²SCAN+rVV10": {"gas's_move_Å": 1.2, "film's_largest_move_Å": 2.4, "smallest_ring_found_that_the_gas_passes_through": "Ge₈Se₆", "top_above_the_minima_on_its_two_sides,_at_the_relaxations'_settings_eV": [0.33, 0.33]}}, "cell 4": {"search": "The potential tried 88 windows and relaxed 112 hops among 148 sites, in 75,776 force calls. The path repeats after 13.6 Å. DFT was run at 8 of its 17 tops, and at 8 of rival paths.", "highest_top": {"energy_above_the_free_gas_eV": {"r²SCAN+rVV10": 0.92, "rev-vdW-DF2": 0.87, "PBE0-D3(BJ)": 1.04, "r²SCAN": 1.15}, "r²SCAN+rVV10": {"it_is": "a structure that was relaxed across the path, where the energy was still rising", "zero-point_energy_above_the_free_gas's_eV": 0.05, "gas's_wavenumbers_per_cm": [270, 330, 410, 560, 770, 1480, 2860, 3410], "gas's_bonds_Å": [0.985, 1.01], "nearest_contacts_Å": "H···Se 2.00, O···Ge 2.02, H···Se 2.43, H···Se 2.75, H···Ge 2.91, H···Se 2.95", "gas's_Bader_charge": -0.06, "from_its_centre_to_the_untouched_film's_nearest_atom_Å": 2.07, "film's_largest_move_Å": "Ge 1.39", "film's_strain_energy_eV": 1.74, "film's_bonds_changed": {"broken": {"Ge–Se": 1}}, "gas's_atoms_from_its_centre_Å": "O 0.02 0.02 0.06; H 0.08 -0.92 -0.23; H -0.41 0.58 -0.66", "film's_atoms_within_4_Å_of_that_centre": "Ge -0.40 0.58 1.95; Se -0.79 2.17 -1.82; Se 0.05 -1.85 2.36; Ge -2.81 -1.17 -0.42; Se -2.77 0.86 1.09; Se 1.21 -2.17 -1.97; Se 1.48 3.16 0.88; Se 3.20 0.85 -2.06; Se 3.52 -0.29 1.74"}}, "barrier_to_diffusion_eV": {"r²SCAN+rVV10": 1.41, "rev-vdW-DF2": 1.13, "PBE0-D3(BJ)": 1.56, "r²SCAN": 1.43}}, "cell 5": {"search": "The potential tried 90 windows and relaxed 114 hops among 124 sites, in 76,117 force calls. The path repeats after 14.2 Å. DFT was run at 7 of its 23 tops, and at 9 of rival paths. It found a dip beside the highest, and so searched on beyond that.", "highest_top": {"energy_above_the_free_gas_eV": {"r²SCAN+rVV10": 0.79, "rev-vdW-DF2": 0.78, "PBE0-D3(BJ)": 0.84, "r²SCAN": 1.01}, "r²SCAN+rVV10": {"it_is": "a converged saddle", "zero-point_energy_above_the_free_gas's_eV": 0.06, "gas's_wavenumbers_per_cm": [190, 270, 330, 380, 560, 1570, 3450, 3570], "gas's_bonds_Å": [0.978, 0.98], "nearest_contacts_Å": "H···Se 2.19, O···Ge 2.29, H···Se 2.58, H···Se 2.81, O···Se 3.05, O···Se 3.14", "gas's_Bader_charge": -0.06, "from_its_centre_to_the_untouched_film's_nearest_atom_Å": 1.66, "film's_largest_move_Å": "Se 1.35", "film's_strain_energy_eV": 0.98, "film's_bonds_changed": "none", "gas's_atoms_from_its_centre_Å": "O 0.01 -0.07 0.00; H 0.44 0.64 0.54; H -0.63 0.40 -0.57", "film's_atoms_within_4_Å_of_that_centre": "Ge -0.66 -2.18 0.57; Se -0.58 -2.12 -1.82; Se 1.20 2.68 0.31; Se 0.96 -1.84 2.30; Se -2.60 -1.11 1.39; Se -2.19 1.39 -2.37; Se 1.35 1.65 -2.92; Ge -0.19 3.30 -1.73; Ge -1.19 -0.98 3.55"}}, "barrier_to_diffusion_eV": {"r²SCAN+rVV10": 1.34, "rev-vdW-DF2": 1.24, "PBE0-D3(BJ)": 1.33, "r²SCAN": 1.34}, "the_step_across_that_top_in_r²SCAN+rVV10": {"gas's_move_Å": 3.7, "film's_largest_move_Å": 1.3, "smallest_ring_found_that_the_gas_passes_through": "our search found none, but can miss a large one", "top_above_the_minima_on_its_two_sides,_at_the_relaxations'_settings_eV": [0.88, 0.26]}}}, "notes_on_the_results": {"doubts": ["The search in cell 2 stopped at its limit, so a lower path is more likely to have been missed there.", "The search in cell 3 stopped at its limit, so a lower path is more likely to have been missed there.", "The relaxations from the two sides of cell 4's highest top ended in about the same place, so DFT hasn't shown what it joins.", "At cell 4's highest top, no saddle was accepted, and the energy was still rising along the proposed direction, so that value could be too low or too high.", "The search in cell 4 stopped at its limit, so a lower path is more likely to have been missed there.", "The search in cell 5 stopped at its limit, so a lower path is more likely to have been missed there."]}, "run_times": ["r²SCAN+rVV10 relaxation and vibrations of the free gas, in VASP (3 atoms): 507 s on 16 vCPUs (Intel Xeon).", "single points in r²SCAN+rVV10, then rev-vdW-DF2, then r²SCAN, then PBE0-D3(BJ), in VASP, 16 runs (3 to 107 atoms): 158 to 11,689 s each on 16 vCPUs (AMD EPYC, Intel Xeon).", "r²SCAN+rVV10 relaxation of the film alone, in VASP, 12 runs (104 atoms): 705 to 4,516 s each on 16 vCPUs (AMD EPYC, Intel Xeon).", "the search for sites and paths with the learned potential PET-MAD-S 1.6, 5 runs (107 atoms): 2,584 to 9,682 s each on 16 vCPUs (AMD EPYC, Intel Xeon).", "r²SCAN+rVV10 relaxation of the gas at a site, in VASP, 19 runs (107 atoms): 730 to 2,692 s each on 16 vCPUs (AMD EPYC, Intel Xeon).", "r²SCAN+rVV10 search for the saddle at a top, in VASP, 53 runs (107 atoms): 1,186 to 19,820 s each on 16 vCPUs (AMD EPYC, Intel Xeon).", "r²SCAN+rVV10 relaxations from both sides of the highest top, in VASP, 5 runs (107 atoms): 3,522 to 8,777 s each on 16 vCPUs (AMD EPYC, Intel Xeon).", "single points in r²SCAN+rVV10, in VASP, 10 runs (104 atoms): 1,272 to 2,159 s each on 16 vCPUs (AMD EPYC, Intel Xeon).", "r²SCAN+rVV10 vibrations of the gas in the held film, in VASP, 10 runs (107 atoms): 3,256 to 7,835 s each on 16 vCPUs (AMD EPYC, Intel Xeon)."]}